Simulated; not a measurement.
{"fragment": "CH2CCO", "formula": "C3H2O", "face": "Rh(111)", "about": "Part of a network of reactions for the thermal atomic layer deposition of Rh on itself. The slab was cut from the crystal at rev-vdW-DF2's lattice (a = 3.811 Å), and is 6.6 Å thick, with its lowest 50% of atoms held. In rev-vdW-DF2's tests of this slab with Cl, CO and an adatom, a finer k-mesh than the energies' moved an energy of adsorption by up to 0.01 eV (0.6%), a wider cell (where the site was the same) by 0.04 eV (2.1%), and more held layers by 0.06 eV (3.0%), where the percentages are of those energies' mean size. The clean slab has no moment in rev-vdW-DF2, but r²SCAN+rVV10 has a magnetic state that is 3 meV an atom lower, which isn't used.", "method": "Plane-wave PAW DFT. rev-vdW-DF2 made the structures and vibrations, from starts that learned potentials proposed, and r²SCAN+rVV10, optB88-vdW and RPBE are single points on those structures. optB88-vdW is close kin to rev-vdW-DF2, so their agreement shows little, and RPBE has no dispersion, so it binds large fragments too weakly. A star marks what is adsorbed. Each fragment is alone in its cell on a clean face, where a film that grows is crowded and rough. Energies are electronic, with no zero-point energy unless they say so. The slab is Rh64, with its lowest 32 atoms held, in a cell of 1.01 nm² by 22.5 Å, with a dipole correction. Its k-mesh is 2×2 shifted for structures and 3×3 shifted for energies, which are extrapolated from a Gaussian smearing of 0.2 eV. Each energy had a search for lower electronic states. rev-vdW-DF2's also tested for a magnet, and the other methods have spin only where it found one. Free molecules and solids were relaxed in rev-vdW-DF2 too, in cells and meshes of their own, and each method has one cutoff for them and the slab. Atoms count as bonded within 1.22 times the sum of their covalent radii plus 0.1 Å, and hollows of different stacking aren't told apart. Wavenumbers are with the slab held still, so by the reduced mass the stretch of a bond to one of its atoms is too low, by up to about half where that atom is much the lighter.", "search": "The learned potential PET-MAD relaxed 112 starts, which were made by docking it at random sites. It then tried 64 changes to the lowest. Another learned potential relaxed 144 more starts. DFT relaxed 4 of the proposed structures.", "known_errors": ["Against 9 binding energies of H, O and small molecules on Ru, Rh and Ir, derived from measurements, the mean absolute error was 0.33 eV (29% of the mean size) in rev-vdW-DF2, 0.49 (43%) in r²SCAN+rVV10, 0.33 (29%) in optB88-vdW and 0.29 (25%) in RPBE. In rev-vdW-DF2, all of them were too strong. RPBE's error is mostly that of NH₃ and two alkanes, which it binds too weakly or not at all. In rev-vdW-DF2, 7 differences between them of over 0.2 eV (0.61 on average) were 25% off, and 100% had the right sign. So rev-vdW-DF2 missed our pass mark (0.2 eV and 25%, with differences under 50% off and 85% right in sign). Trends between faces are barely tested. No measured case had a halogen, a precursor or a large ligand, or was on Mo or a compound.", "A random 75 early fragments were searched again, about three times as hard and from another seed. In rev-vdW-DF2 that found a state over 0.1 eV lower (3% of a mean formation energy) in 6 of them, by at most 0.8 eV. The larger ones among them had had about 50 to 65 starts on PET-MAD, where later ones have 112."], "first_starts_that_became_something_else_on_PET-MAD": {"CH2C* + CO*": 1}, "adsorption_energy_eV": {"reaction": "CH2CCO(g) → CH2CCO*", "rev-vdW-DF2": -3.11, "r²SCAN+rVV10": -3.44, "optB88-vdW": -2.99, "RPBE": -2.06, "range": "1.38 eV, 48% of their mean size (0.45 eV without RPBE)", "signs": "agree"}, "formation_energy_eV": {"reaction": "3 CH4(g) + H2O(g) → CH2CCO* + 6 H2(g)", "rev-vdW-DF2": 3.46, "r²SCAN+rVV10": 3.86, "optB88-vdW": 3.45, "RPBE": 4.65, "range": "1.20 eV, 31% of their mean size (0.41 eV without RPBE)", "signs": "agree"}, "desorption": {"about": "Whole, by detailed balance with an ideal gas, assuming that every collision sticks with no barrier, on 15 sites a nm². It may react sooner. The adsorbate's atoms vibrate harmonically on a rigid slab, with imaginary modes and those under 50 cm⁻¹ raised to that, which understates the entropy of what is loosely bound.", "°C": [200, 300, 400], "rev-vdW-DF2_zero_point_change_on_adsorbing_eV": 0.02, "free_energy_of_adsorption_at_10_Pa_eV": {"rev-vdW-DF2": [-1.76, -1.48, -1.2], "r²SCAN+rVV10": [-2.09, -1.81, -1.53], "optB88-vdW": [-1.64, -1.36, -1.08], "RPBE": [-0.71, -0.43, -0.16]}, "log10_rate_constant_per_s": {"rev-vdW-DF2": [-14.7, -9.0, -5.0], "r²SCAN+rVV10": [-18.2, -11.9, -7.5], "optB88-vdW": [-13.4, -7.9, -4.1], "RPBE": [-3.5, 0.2, 2.8], "range": [14.7, 12.1, 10.3], "range_without_RPBE": [4.8, 4.0, 3.4]}}, "in_rev-vdW-DF2": {"bonded": "C to 1 Rh (×2); C to 2 Rh", "bonds_to_the_slab_Å": {"C1–Rh(s)": [2.13], "C4–Rh(s)": [2.03, 2.04], "C5–Rh(s)": [2.07]}, "own_bonds_Å": {"C1–H2": 1.1, "C1–H3": 1.1, "C1–C4": 1.46, "C4–C5": 1.45, "C5–O6": 1.21}, "bader_charge_e": -0.34, "bader_charges_e": {"C1": -0.08, "H2": 0.05, "H3": 0.05, "C4": -0.21, "C5": 0.87, "O6": -1.03}, "work_function_eV": {"clean": 5.43, "with_it": 5.56}, "d_band_centre_of_the_bonded_atoms_when_clean_eV": -1.77, "largest_move_of_a_slab_atom_Å": 0.17, "wavenumbers_cm-1": "35 139 178 187 351 370 423 475 595 613 774 923 979 1167 1377 1678 2943 3014", "poses_and_their_eV_above_it_on_the_structures_mesh": [["C to 1 Rh (×2); C to 2 Rh", 0.0], ["C to 1 Rh; C to 3 Rh (×2)", 0.04]], "structure_Å": "C1 0.00 0.00 2.10; H2 -0.92 0.30 2.63; H3 0.91 0.32 2.62; C4 0.01 -1.34 1.53; C5 -0.03 -2.73 1.94; O6 -0.08 -3.32 2.99; Rh(s) 0.00 0.87 0.15; Rh(s) -1.37 -1.49 0.04; Rh(s) 1.39 -1.49 0.04; Rh(s) 0.01 -3.81 0.17"}, "run_times": ["a search for a fragment's poses with the learned potential PET-MAD (70 atoms): 404 s on 16 vCPUs (AMD EPYC).", "relaxations with a learned potential, and not DFT (70 atoms): 8 s on one shared H100.", "rev-vdW-DF2 relaxation of a slab, 5 runs (64 to 70 atoms): 27 to 166 s each on 16 vCPUs (AMD EPYC, Intel Xeon).", "rev-vdW-DF2 single point on a slab, with a search for lower electronic states, 3 runs (64 to 70 atoms): 21 to 719 s each on 16 vCPUs (AMD EPYC, Intel Xeon).", "r²SCAN+rVV10 single point on a slab, with a search for lower electronic states, 2 runs (64 to 70 atoms): 103 to 143 s each on 16 vCPUs (AMD EPYC).", "optB88-vdW single point on a slab, with a search for lower electronic states, 2 runs (64 to 70 atoms): 43 to 46 s each on 16 vCPUs (AMD EPYC).", "RPBE single point on a slab, with a search for lower electronic states, 2 runs (64 to 70 atoms): 26 to 34 s each on 16 vCPUs (AMD EPYC).", "rev-vdW-DF2 force constants of an adsorbate by finite differences in the DFT code (70 atoms): 482 s on 16 vCPUs (AMD EPYC)."]}